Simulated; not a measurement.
{"formula": "KCaCl3", "space_group": "Pm-3m", "property": "band gap under pressure", "method": {"name": "r²SCAN+rVV10, from cells of slightly less and more volume with the shape and atoms relaxed, at 0 K", "program": "dft", "known_error": "In our tests of r²SCAN on nine mostly stiff crystals without moments, the gap's dE/d ln V was on average 1.0 eV from the measured one and its dE/dP 7 meV per GPa, though a soft crystal's error per GPa can be many times that."}, "notes": ["The remaining notes are on the crystal's structure and ground state.", "The gap of a halide in r²SCAN+rVV10 is typically 25 to 35% too narrow, by our tests."], "values": {"gap_slope_with_pressure_meV_per_GPa": 77.6, "gap_slope_with_log_volume_eV": -2.22, "least_direct_gap_slope_with_log_volume_eV": -2.16, "hydrostatic_bulk_modulus_GPa": 28.6}, "structure": {"cell": {"a": 5.315}, "sites": [["K", "1a", 0, 0, 0], ["Ca", "1b", 0.5, 0.5, 0.5], ["Cl", "3c", 0, 0.5, 0.5]], "relaxed_in": "r²SCAN+rVV10", "starting_structure": "a calculated one from the Materials Cloud three-dimensional crystals database, as copied in the data set Massive Atomic Diversity"}, "ground_state": {"method": "r²SCAN+rVV10", "program": "dft", "energy_above_hull_meV_per_atom": 67, "band_gap_eV": 5.45, "magnetic_order": "none"}, "notes_on_the_results": {"notes": ["With 2% less and more volume (steps of 0.02 in ln V), and the shape and atoms relaxed, the pressure changes by +0.60 and −0.55 GPa, which is a bulk modulus of 28.6 GPa.", "The r²SCAN+rVV10 gap changes by +44 meV when squeezed and by −44 meV when stretched, so dE/d ln V is −2.22 eV and dE/dP is 77.6 meV per GPa.", "The least direct gap changes by +43 meV when squeezed and by −43 meV when stretched, so its dE/d ln V is −2.16 eV and its dE/dP is 75.5 meV per GPa.", "The remaining notes are on the crystal's structure and ground state.", "The crystal lies 67 meV per atom above another structure of this formula, one built by analogy with a form of KCaBr₃, in space group Cmcm."]}, "run_times": {"this_property": ["r²SCAN+rVV10 relaxation in a fixed cell (5 atoms, 256 k-points, 1 step): 4 s on 4 vCPUs (AMD EPYC).", "r²SCAN+rVV10 relaxation in a fixed cell, 2 runs (5 atoms, 256 k-points, 1 step): 7 s each on 4 vCPUs (AMD EPYC).", "r²SCAN+rVV10 single point with band energies, 3 runs (5 atoms, 54 k-points, bands at 14 k-points): 7 to 8 s each on 4 vCPUs (AMD EPYC), summing to 23 s.", "Together these used 2.7 vCPU-minutes."]}}